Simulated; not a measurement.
{"formula": "Y2S3", "space_group": "Pnma", "property": "point defect", "of": {"defect": "Cl on S's site", "site": ["S", "4c", 0.273, 0.25, 0.1949]}, "method": {"name": "HSE06 supercell at one k-point, with the atoms held where r²SCAN left them after a search in PBEsol, and corrected for its size", "program": "VASP 6.6.1, with our DFT code for the band gap and the permittivities, and pydefect 0.10.1 for the correction"}, "notes": ["Charges from +1 to −1 were calculated, in a supercell of 60 atoms whose images lie 10.5 Å apart. There, at one mean-value k-point, away from Γ, VASP relaxed twelve defect structures with PBEsol, and then, with r²SCAN, the best at each charge that the defect held. A relaxation stops, often at its first step in the second functional, once it is predicted to gain under 4 meV more in the first or 8 meV in the second, and that gain is counted. One that runs out of steps may have up to 50 meV left. The size correction (after Kumagai and Oba) uses a static permittivity of 16.5 to 18.2 by axis. Of three sites it is on the one that is lowest at a charge of +1, by 0.45 and 0.46 eV in PBEsol. Its other charges were started only there, and on another site its levels may differ.", "Only the nearest neighbours are listed, so longer bonds may be left out.", "A shallow level's depth isn't the hybrid's own, since the model takes its mass and permittivity from the study in r²SCAN.", "The remaining notes are on the crystal's structure and ground state.", "A real form can lie above another if it is made at high pressure or temperature. DFT can also misrank two forms, as r²SCAN puts rutile above anatase, and hcp Co above bcc."], "caution": "Some of these results are doubtful; see the notes after them.", "structure": {"cell": {"a": 10.638, "b": 3.872, "c": 10.512}, "sites": [["Y", "4c", 0.0099, 0.25, 0.1869], ["Y", "4c", 0.1916, 0.25, 0.5046], ["S", "4c", 0.1188, 0.25, 0.9445], ["S", "4c", 0.273, 0.25, 0.1949], ["S", "4c", 0.4535, 0.25, 0.8729]], "relaxed_in": "r²SCAN", "starting_structure": "a calculated one from the Materials Project"}, "values": {"host_band_gap_eV": 1.45, "stable_charges": [1, 0], "transition_levels": [{"charges": "+1/0", "above_valence_band_eV": 1.43, "below_conduction_band_eV": 0.02, "kind": "shallow donor"}]}, "ground_state": {"method": "r²SCAN", "program": "our DFT code", "energy_above_hull_meV_per_atom": 17, "magnetic_order": "none"}, "notes_on_the_results": {"notes": ["VASP then ran HSE06 on two of the defect's structures and on the perfect cell, with the atoms held. Those are the states that were stable in r²SCAN or might become so, and the hybrid hasn't tested any other charge. The valence-band top is the perfect cell's highest level, moved by r²SCAN's step from its k-point to the true top, and the gap of 1.5 eV is HSE06's by our DFT code.", "As the Fermi level rises through the gap, the defect's charge goes from +1 to 0. (+1/0) is shallow: no deeper state of its electron was found, and a hydrogen-like model with a calculated band mass of 0.47 free-electron masses binds it by roughly 0.022 eV. No negative state was found to be stable in the gap.", "Counting from the valence-band top, the study from r²SCAN's energies, in the same gap, has (+1/0) shallow, about 0.022 eV from the conduction-band bottom by a hydrogen-like model.", "At a charge of +1, it has 4 Y at 2.86 to 2.99 Å and 5 S at 3.05 to 3.46 Å, where S had 5 Y at 2.80 to 3.37 Å and 5 S at 3.10 to 3.57 Å (of which 1 Y is now 3.58 Å away).", "In HSE06 some of the charge is in a band at a charge of 0, so that state is left out.", "At a charge of −1 the extra electrons spread widely from each of the search's usual starting structures that settled in PBEsol, whose conduction band lies too low. So four distorted starting structures were relaxed again at a k-point where that band lies 0.82 eV higher. None gave a settled structure with those electrons localised in the gap. A DX centre isn't ruled out.", "These further numbers aren't settled. A state at a charge of 0 isn't counted, since some of the charge is in a band. If it is counted, then by HSE06's own states, at +1 and 0, (+1/0) lies 0.26 eV inside the conduction band. The energy of so spread an electron depends on the cell. At its one k-point, the perfect crystal's lowest empty level lies 0.46 eV above the conduction-band bottom, and the electron gains up to 0.10 eV by exchange with itself.", "The remaining notes are on the crystal's structure and ground state.", "The crystal lies 17 meV per atom above another structure of this formula, one built by analogy with a form of Tm₂S₃, in space group Ia-3.", "Another structure of this formula, a measured one (COD 4030479) in space group P2_1/m, lies 7 meV per atom below the crystal.", "At its size, the gap in r²SCAN is typically 20 to 40% too narrow, by our tests, and can be under half the real one."], "on_the_method": {"known_error": "Twenty donors' levels were 0.13 eV from measured ones on average, but the eight deeper than 0.1 eV were 0.3 off and the worst 1.2."}}, "run_times": {"this_property": ["Our DFT code, r²SCAN single point (20 atoms, 24 k-points): 11 s on 4 vCPUs (Intel Xeon).", "Our DFT code, HSE06 single point (20 atoms, 32 k-points): 57 s on 32 vCPUs (Intel Xeon).", "Our DFT code, r²SCAN single point with band energies (20 atoms, 48 k-points, bands at 4 k-points): 18 s on 4 vCPUs (Intel Xeon).", "Our DFT code, r²SCAN DFPT Γ-point phonons, permittivity and Born charges with their ground state (20 atoms, 72 k-points, further k-points of its own for the field's response): 2.7 min on 16 vCPUs (AMD EPYC).", "pydefect, finite-size charge corrections, 12 runs: 2 to 3 s each on 4 vCPUs, summing to 25 s.", "Its runs, timed or not, include those on the perfect crystal, and the semilocal search for the defect's structures."]}}